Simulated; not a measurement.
{"formula": "NaAuGa3", "space_group": "I4mm", "property": "optical response and colour of a metal", "method": {"name": "r²SCAN", "program": "dft", "known_error": "In our tests on 21 metals, its reflectance near 633 nm missed the measured one by 4 percentage points in the median, but by 19 to 28 in copper, TiN and AuAl₂, and in an earlier test by 38 in VN."}, "notes": ["The spectrum is that of independent particles, without local fields or spin–orbit coupling. The free electrons' damping isn't calculated, but taken as 0.1 eV. The transitions between bands are smeared by 0.1 eV, and their lifetimes, which would smooth peaks and dips, are left out.", "A reflectance is a flat surface's at normal incidence, and the colour is that of its mirror reflection in daylight. They and ε are means over polarisations. The film is free-standing and has that mean ε, and the sunlight is AM1.5G. The sphere is far smaller than the wavelength, and a value for a range is a mean over photon energy. The dip is the lowest clear local minimum from 390 to 750 nm, and its place is only rough.", "r²SCAN puts the filled d bands of Au too high, so any transitions from them begin too low, in a true metal by some tenths of an eV.", "The lowest plasmon is taken as the first energy at which ε₁ rises through zero with an ε₂ under 2, or under 5 if that zero is sharp. The strongest peak of energy loss can lie far higher. Over 8 eV ε₁ often grazes zero, so the plasmon can be many eV wide, and another zero could have counted. Its energy hasn't been tested against measurement."], "structure": {"cell": {"a": 4.155, "c": 11.425}, "sites": [["Na", "2a", 0, 0, 0], ["Au", "2a", 0, 0, 0.3975], ["Ga", "2a", 0, 0, 0.6172], ["Ga", "4b", 0, 0.5, 0.2556]], "relaxed_in": "r²SCAN", "starting_structure": "a calculated one from the Alexandria database"}, "values": {"unscreened_plasma_energy_of_free_electrons_eV": 6.63, "least_unscreened_plasma_energy_over_polarisations_eV": 6.56, "polarisation_of_plasmon_and_onset": "none, as they are those of the mean ε", "lowest_plasmon_eV": 12.38, "interband_onset_eV": null, "reflectance_percent": {"450 nm": 55, "550 nm": 67, "633 nm": 71, "650 nm": 72}, "permittivity_at_633_nm": {"ε1": -16, "ε2": 21}, "dip_in_reflectance": {"wavelength_nm": 440, "reflectance_percent": 54}, "interband_ε2": {"0.5 eV": 36, "0.75 eV": 35, "1 eV": 20, "1.25 eV": 20, "1.5 eV": 25, "2 eV": 18, "3 eV": 12, "5 eV": 5.1}, "plasmonic_quality_−ε1/ε2_at_633_nm": 0.79, "colour_CIELAB": {"L*": 85, "a*": 0, "b*": 9, "C*": 9}, "sunlight_absorbed_by_an_opaque_piece_percent": 30, "daylight_through_a_10_nm_film_percent": 26, "width_of_hyperbolic_range_eV": 0.0, "absorption_of_a_small_sphere_in_water_um2_per_um3": {"400 to 700 nm": 17, "700 to 1350 nm": 4.3}, "mean_interband_ε2_from_800_to_2500_nm": 27}, "ground_state": {"method": "r²SCAN", "program": "dft", "energy_above_hull_meV_per_atom": 23, "magnetic_order": "none"}, "notes_on_the_results": {"notes": ["The free electrons' plasma energy is 6.63 eV (6.6 across c and 6.8 along c). With the transitions between bands, the lowest plasmon lies at 12.38 eV, where the mean ε₁ rises through zero and ε₂, with the free electrons' part, is 0.73.", "Up to 8 eV, the mean ε₂ of the transitions between bands has local peaks of 28 at 1.7 eV and 14 at 3.2 eV. It is already over 1 at 0.3 eV, the lowest energy that is looked at, so no onset is given. A clear window, in which it stays under 1 just above the plasmon, is looked for only where the plasmon lies under 5 eV.", "At 633 nm, depending on the polarisation, it reflects 74% across c and 66% along c, a contrast of 9 points by the unrounded values.", "The absorption of a small sphere of it in water has no strong, clear peak between 0.5 and 5 eV, but rises to 107 μm² per μm³ by 5 eV. The sphere's plasmon needs ε₁ near −3.5 and a small ε₂.", "From 2.53 eV to 3.20 eV, ε₁ is negative for one polarisation and positive for another. But to count as hyperbolic it has to be larger in size than ε₂ in both, and no such range is 0.05 eV wide. Within that stretch it comes nearest at 2.80 eV, where ε is −7.8 + 9.7i across c and 5.4 + 11i along c."]}, "run_times": {"this_property": ["r²SCAN single point with independent-particle optics (5 atoms, 576 k-points, 65 bands, k·p interpolation between the k-points): 25 s on 4 vCPUs (AMD EPYC)."]}}